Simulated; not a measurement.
{"formula": "Nd3Ni2Sn7", "space_group": "Cmmm", "property": "electric field gradients and quadrupole couplings", "method": {"name": "r²SCAN", "program": "our DFT code", "known_error": "In our tests on 74 crystals, 83 quadrupole couplings of various elements lay typically 10% from the measured ones, and within 25% four times in five, though small ones can be far off."}, "notes": ["The gradients are for atoms at rest. Vzz is the tensor's principal value of largest size. A coupling is the size of eQVzz/h, for the isotope's tabulated quadrupole moment Q (Stone, IAEA, INDC(NDS)-0833, 2021). A site's number counts its element's sites in the structure's order.", "Spin–orbit coupling is left out, which can move the gradients at and beside Sn. In our tests it moved some heavy elements' by next to nothing, and Bi's in Bi₂Se₃ by over half.", "The gradient at Ni is less sure than the known error says. In our repeats of gradients over 0.3 × 10²¹ V/m² that passed our other checks, our DFT code's and VASP's sizes differed by over a quarter at 17 of 48 sites of Ni and 12 of 44 of Ir, against 4% of all others.", "In our tests on five metals of lanthanides with 4f in the core, each relaxed in both codes, our DFT code's and VASP's gradients at atoms other than the lanthanide and Pt differed by up to a quarter, and small ones and their asymmetries by more.", "Any hyperfine field from the 4f moments of Nd is left out.", "The remaining notes are on the crystal's structure and ground state.", "Nd is calculated as trivalent, with its 4f electrons held in the core, so their moment and levels are left out. Its PAW file is pslibrary's, regenerated with an added f projector that was set by agreement with VASP.", "The ground state's values with spin–orbit coupling are our DFT code's without it, plus the changes that VASP finds in r²SCAN, since our DFT code can't add it with our PAW files that hold 4f electrons in the core."], "caution": "Some of these results are doubtful; see the notes after them.", "structure": {"cell": {"a": 4.591, "b": 27.448, "c": 4.571}, "sites": [["Nd", "2a", 0, 0, 0], ["Nd", "4j", 0, 0.3148, 0.5], ["Ni", "4i", 0, 0.1283, 0], ["Sn", "2c", 0.5, 0, 0.5], ["Sn", "4i", 0, 0.2184, 0], ["Sn", "4i", 0, 0.4096, 0], ["Sn", "4j", 0, 0.0901, 0.5]], "relaxed_in": "r²SCAN", "starting_structure": "a calculated one from the Materials Project"}, "values": {"sites": {"Nd1": {"Vzz_1e21_V_per_m2": null}, "Nd2": {"Vzz_1e21_V_per_m2": null}, "Ni": {"Vzz_1e21_V_per_m2": -0.57, "asymmetry": 0.88, "Vzz_axis": "along b (towards a neighbouring Sn)", "isotope": "61Ni", "quadrupole_coupling_size_MHz": 2.22, "highest_NQR_line_MHz": 1.25}, "Sn1": {"Vzz_1e21_V_per_m2": 18.9, "asymmetry": 0.02}, "Sn2": {"Vzz_1e21_V_per_m2": 11.1, "asymmetry": 0.44}, "Sn3": {"Vzz_1e21_V_per_m2": 18.4, "asymmetry": 0.17}, "Sn4": {"Vzz_1e21_V_per_m2": 18.9, "asymmetry": 0.09}}}, "ground_state": {"method": "r²SCAN", "program": "our DFT code", "energy_above_hull_meV_per_atom": 21, "magnetic_order_without_4f_moments": "none"}, "notes_on_the_results": {"notes": ["In 10²¹ V/m², Vzz comes out as −0.78 (asymmetry 0.85) at Nd1 and +1.52 (asymmetry 0.82) at Nd2. That isn't given as a value, since the 4f electrons are frozen as a round shell, which leaves out their own gradient.", "At Ni, a coarser mesh of k-points changes the gradient by 16%.", "By Löwdin's projections, Ni's d orbitals hold 8.97 electrons, and dxy + dx²−y² − (dxz + dyz)/2 − dz² is −0.03, with z along the axis of Vzz. These counts move charge from anions to cations, so they compare only between sites with like neighbours, and to about 0.03 electron. A positive imbalance makes Vzz more positive, but uneven p orbitals, which aren't counted, often outweigh it.", "At Sn1, Sn2, Sn3 and Sn4, a coarser mesh of k-points may change the gradient by up to a quarter, or by 0.04 × 10²¹ V/m² where it is small.", "Where the asymmetry is near 1, Vzz's sign and axis say little."]}, "run_times": {"this_property": ["Our DFT code, r²SCAN single point with electric field gradients, 2 runs (12 atoms): 19 s (324 k-points) and 24 s (630 k-points) on 16 vCPUs (AMD EPYC).", "Our DFT code, r²SCAN single point (12 atoms, 324 k-points): 22 s on 16 vCPUs (AMD EPYC).", "Together these used 17 vCPU-minutes."]}}